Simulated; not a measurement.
{"formula": "C12H4F4I2N2", "space_group": "P-1", "property": "band gap", "method": {"name": "HSE06, without phonons or spin–orbit coupling, but for the values that name the coupling", "program": "dft", "known_error": ""}, "notes": ["The change that spin–orbit coupling makes to the gap is from HSE06 made self-consistent with it.", "Coordinates of k are in the reciprocal axes of the conventional cell."], "values": {"band_gap_eV": 3.21, "gap_type": "indirect", "valence_top_at": "Γ", "conduction_bottom_at": "zone-boundary point k = (0, 0.5, 0.5)", "least_direct_gap_eV": 3.28, "least_direct_gap_at": "Γ", "band_gap_with_spin_orbit_eV": 3.13, "least_direct_gap_with_spin_orbit_eV": 3.2}, "structure": {"cell": {"a": 4.268, "b": 6.094, "c": 25.533, "alpha": 87.23, "beta": 87.86, "gamma": 81.15}, "sites": [["C", "2i", 0.0069, 0.1337, 0.1818], ["C", "2i", 0.0279, 0.8687, 0.249], ["C", "2i", 0.0613, 0.0659, 0.4487], ["C", "2i", 0.0933, 0.1172, 0.5416], ["C", "2i", 0.1544, 0.1805, 0.4896], ["C", "2i", 0.1717, 0.2667, 0.2095], ["C", "2i", 0.196, 0.9876, 0.2801], ["C", "2i", 0.268, 0.1911, 0.2597], ["C", "2i", 0.3525, 0.3138, 0.0038], ["C", "2i", 0.4074, 0.4076, 0.9543], ["C", "2i", 0.4376, 0.324, 0.2892], ["C", "2i", 0.4455, 0.4042, 0.0484], ["H", "2i", 0.0386, 0.2883, 0.7362], ["H", "2i", 0.071, 0.8147, 0.8575], ["H", "2i", 0.2255, 0.4231, 0.1922], ["H", "2i", 0.2661, 0.9248, 0.3189], ["N", "2i", 0.0644, 0.061, 0.7991], ["N", "2i", 0.4247, 0.5629, 0.6884], ["I", "2i", 0.2215, 0.2985, 0.602], ["I", "2i", 0.2798, 0.2701, 0.8861], ["F", "2i", 0.1254, 0.135, 0.3996], ["F", "2i", 0.2059, 0.1355, 0.0096], ["F", "2i", 0.308, 0.3523, 0.4782], ["F", "2i", 0.3889, 0.3047, 0.0949]], "relaxed_in": "r²SCAN+rVV10", "starting_structure": "a measured one from the Crystallography Open Database"}, "ground_state": {"method": "r²SCAN+rVV10", "program": "dft", "energy_above_hull_meV_per_atom": 383, "band_gap_eV": 2.38, "band_gap_with_spin_orbit_eV": 2.31, "magnetic_order": "none"}, "notes_on_the_results": {"notes": ["The remaining notes are on the crystal's structure and ground state.", "Its volume ends 6% smaller than in the measured structure from which it began. The calculation leaves out thermal and zero-point expansion."]}, "run_times": {"this_property": ["HSE06 single point with band energies, 2 runs (48 atoms): 33 s (12 k-points, bands at 1 k-point) and 63 s (20 k-points, bands at 6 k-points) on 32 vCPUs (Intel Xeon).", "HSE06+SOC single point with band energies (48 atoms, 12 k-points, bands at 1 k-point): 4.3 min on 32 vCPUs (Intel Xeon).", "Together these used 3.1 vCPU-hours."]}}